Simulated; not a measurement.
{"formula": "BaMg3(P2O7)2", "space_group": "P2_1/c", "property": "spin–orbit splittings at the band edges", "method": {"name": "r²SCAN with spin–orbit coupling", "program": "dft", "known_error": "In our tests on 11 semiconductors with no atom heavier than tellurium, r²SCAN's split-off energies were typically 5% under the measured ones (in Carrier and Wei, arXiv:cond-mat/0403409), while its gaps are usually too narrow, and its spin splittings have had only one test against measurement (Sakano et al., arXiv:1205.3005)."}, "notes": ["The bands, and so the gap, were made self-consistent with spin–orbit coupling, with no atom moved.", "The crystal has an inversion, which with time reversal keeps every level twofold, so no band's spins are split.", "Coordinates of k are in the reciprocal axes of the conventional cell.", "The remaining notes are on the crystal's structure and ground state.", "The gap in r²SCAN is typically 20 to 30% too narrow, by our tests."], "structure": {"cell": {"a": 7.595, "b": 7.795, "c": 9.628, "beta": 112.9}, "sites": [["Ba", "2a", 0, 0, 0], ["Mg", "2b", 0.5, 0, 0], ["Mg", "4e", 0.3173, 0.1233, 0.4734], ["P", "4e", 0.1107, 0.0511, 0.6984], ["P", "4e", 0.3968, 0.7023, 0.1955], ["O", "4e", 0.091, 0.5145, 0.814], ["O", "4e", 0.1332, 0.1686, 0.5823], ["O", "4e", 0.1882, 0.635, 0.1763], ["O", "4e", 0.2374, 0.1121, 0.8595], ["O", "4e", 0.3601, 0.6274, 0.615], ["O", "4e", 0.4764, 0.5748, 0.1145], ["O", "4e", 0.4961, 0.2069, 0.1343]], "relaxed_in": "r²SCAN", "starting_structure": "a guess, made by putting other elements into another crystal's structure, and relaxing or resizing it with learned potentials"}, "values": {"r²SCAN_gap_without_the_coupling_eV": 6.14, "r²SCAN_gap_with_the_coupling_eV": 6.14, "valence_top_at": "near k = (0.25, 0, −0.5)", "conduction_bottom_at": "Γ", "valence_spin_splitting_meV": 0, "valence_spin_splitting_coefficient_α_eV_Å": 0, "conduction_spin_splitting_meV": 0, "conduction_spin_splitting_coefficient_α_eV_Å": 0}, "ground_state": {"method": "r²SCAN", "program": "dft", "energy_above_hull_meV_per_atom": 0, "magnetic_order": "none"}, "notes_on_the_results": {"notes": ["Without the coupling, neither edge is a threefold level that lies clear of the other bands, so no split-off energy is given."]}, "run_times": {"this_property": ["r²SCAN+SOC single point with band energies (44 atoms, 3×3×3 k-mesh, with a search for the band edges over many further k-points): 42 s on 16 vCPUs (AMD EPYC)."]}}